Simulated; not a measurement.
{"formula": "GeTe", "space_group": "Pnma", "property": "Raman spectrum", "method": {"name": "harmonic modes at Γ, from force constants by displacements in r²SCAN+rVV10, and Born charges and Raman tensors by perturbation theory in r²SCAN, with Placzek's formula for a powder's areas at 532 nm and 300 K, off resonance", "program": "The DFT code, with our own scripts for the modes, their symmetries and their areas", "known_error": "In our tests on 40 insulators, half of 110 measured Raman lines were met within 1.4%, and nine in ten within 7%."}, "notes": ["Strongest means of largest area. Widths aren't calculated, and a narrow line may stand taller.", "Only a few kinds of bond are examined in naming a mode's motion, so it may also stretch others.", "The values leave out spin–orbit coupling."], "caution": "Some of these results are doubtful; see the notes after them.", "values": {"lines_allowed_by_symmetry": 12, "strongest_line_cm-1": null, "strongest_line_percent_of_area": null, "strongest_line_efficiency_1e-9_per_cm_per_sr": null, "total_efficiency_1e-9_per_cm_per_sr": null, "lines": [{"frequency_cm-1": 21, "symmetry": "Ag", "area_percent_of_strongest": null, "kinetic_energy_and_motion": "Te 64%, Ge 36%"}, {"frequency_cm-1": 23, "symmetry": "B3g", "area_percent_of_strongest": null, "kinetic_energy_and_motion": "Te 62%, Ge 38%"}, {"frequency_cm-1": 54, "symmetry": "B2g", "area_percent_of_strongest": null, "kinetic_energy_and_motion": "Te 61%, Ge 39%"}, {"frequency_cm-1": 58, "symmetry": "Ag", "area_percent_of_strongest": null, "kinetic_energy_and_motion": "Te 55%, Ge 45%"}, {"frequency_cm-1": 65, "symmetry": "B1g", "area_percent_of_strongest": null, "kinetic_energy_and_motion": "Te 54%, Ge 46%"}, {"frequency_cm-1": 78, "symmetry": "B2g", "area_percent_of_strongest": null, "kinetic_energy_and_motion": "Te 66%, Ge 34%"}, {"frequency_cm-1": 135, "symmetry": "B3g", "area_percent_of_strongest": null, "kinetic_energy_and_motion": "Ge 62%, Te 38%; stretches Ge–Te"}, {"frequency_cm-1": 144, "symmetry": "B1g", "area_percent_of_strongest": null, "kinetic_energy_and_motion": "Ge 54%, Te 46%; stretches Ge–Te"}, {"frequency_cm-1": 163, "symmetry": "Ag", "area_percent_of_strongest": null, "kinetic_energy_and_motion": "Ge 59%, Te 41%; stretches Ge–Te"}, {"frequency_cm-1": 165, "symmetry": "Ag", "area_percent_of_strongest": null, "kinetic_energy_and_motion": "Ge 60%, Te 40%; stretches Ge–Te"}, {"frequency_cm-1": 171, "symmetry": "B2g", "area_percent_of_strongest": null, "kinetic_energy_and_motion": "Ge 62%, Te 38%; stretches Ge–Te"}, {"frequency_cm-1": 187, "symmetry": "B2g", "area_percent_of_strongest": null, "kinetic_energy_and_motion": "Ge 65%, Te 35%; stretches Ge–Te"}], "optical_modes_by_where_symmetry_allows_them": {"Raman": "4Ag + 2B1g + 4B2g + 2B3g", "infrared": "3B1u + B2u + 3B3u", "neither Raman nor infrared": "2Au"}, "mean_electronic_permittivity": 17.84}, "measured": ["Measured on GeTe (R3m): electronic permittivity 36 (295 K)."], "structure": {"cell": {"a": 11.815, "b": 4.14, "c": 4.635}, "sites": [["Ge", "4c", 0.1299, 0.25, 0.0945], ["Te", "4c", 0.358, 0.25, 0.9925]], "relaxed_in": "r²SCAN+rVV10", "starting_structure": "a calculated one from the Materials Project"}, "ground_state": {"method": "r²SCAN+rVV10", "program": "dft", "energy_above_hull_meV_per_atom": 57, "magnetic_order": "none"}, "notes_on_the_results": {"notes": ["In r²SCAN+rVV10 the least direct gap is only 0.58 eV, under our limit of 0.7 eV, below which a response of third order depends strongly on the gap, and may not be converged. So the lines' areas are unsettled, and nothing that rests on them counts as a value.", "Its lines under 50 cm⁻¹ aren't counted among the strongest, in the shares or in the efficiencies. They lie close to the laser's own line, and their areas go nearly as the inverse square of an unsure frequency. As calculated, and in percent of the strongest line above 50 cm⁻¹, those areas are 15 at 21 and 1 at 23 cm⁻¹.", "By the unsettled areas, the line of largest area above 50 cm⁻¹, at 135 cm⁻¹ and of symmetry B3g, has an efficiency of 202957 × 10⁻⁹ per cm and steradian, and 48% of the area of all the lines above 50 cm⁻¹. Together, they have 423370 × 10⁻⁹ per cm and steradian.", "In the vibration at 135 cm⁻¹, with the largest move of an atom taken as 0.1 Å, the first-order changes of length include −0.12 to +0.12 Å for Ge–Te (2.74 to 2.78 Å long, and changing most at 2.78).", "With a least direct gap of only 0.58 eV in r²SCAN+rVV10, the Raman strengths are rough, and in our test a gap of 1.2 eV gave ZnO the wrong strongest line. They grow fast as a gap narrows, so any error in the gap shows in them, and a laser of 2.33 eV that is near the real gap, or above it, gives other strengths, by resonance.", "A separate calculation of its harmonic spectrum, by frozen waves, found no imaginary mode at its own wavevectors.", "The remaining notes are on the crystal's structure and ground state.", "Started from a learned potential's guess instead, DFT relaxes the crystal into another form, with space group Pnma and 26.71 Å³ per atom, which is 15 meV per atom lower.", "The crystal lies 57 meV per atom above another structure of this formula, one from Alexandria in space group R-3m.", "Another structure of this formula, one from the Materials Project in space group R3m, lies 32 meV per atom below the crystal.", "In r²SCAN+rVV10, a gap as narrow as this crystal's is often half the real one, or less."]}, "run_times": {"this_property": ["r²SCAN+rVV10 finite-difference Γ-point phonons with their ground state (8 atoms, 168 k-points): 67 s on 16 vCPUs (AMD EPYC).", "r²SCAN DFPT permittivity and Born charges with their ground state (8 atoms, 168 k-points, further k-points of its own for the field's response): 88 s on 16 vCPUs (AMD EPYC).", "r²SCAN DFPT Raman tensors and χ⁽²⁾ with their ground state (8 atoms, 60 k-points, 715-point k-mesh for the density and further k-points of its own for the field's response): 32 min on 16 vCPUs (AMD EPYC).", "Together these used 9.2 vCPU-hours."]}}